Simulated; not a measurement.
{"formula": "CsNi(CN)2Br", "space_group": "I4/mmm", "property": "lattice thermal conductivity", "of": {"temperature_K": 300}, "method": {"name": "the phonons' Boltzmann equation with three-phonon, four-phonon and isotope scattering but none by spins, and wave-like tunnelling between branches, on forces from r²SCAN", "program": "The DFT code, phono3py 4.13 and FourPhonon 1.3, with our own scripts for the force constants", "known_error": "In our tests near 300 K, some in PBEsol, crystals that were too anharmonic for this method or had imaginary modes came out at 0.3 to 4 times the measured value."}, "notes": ["The crystal is taken as perfectly ordered, and any mixing of its elements on one kind of site, as in a solid solution, would usually lower the conductivity, and greatly if their masses differ widely.", "Wavevectors q are in the reciprocal axes of the conventional cell.", "The remaining notes are on the crystal's structure and ground state.", "r²SCAN can choose the wrong magnetic order, or give one to a crystal that really has none."], "caution": "Some of these results are doubtful; see the notes after them.", "structure": {"cell": {"a": 7.124, "c": 11.552}, "sites": [["Cs", "4d", 0, 0.5, 0.25], ["Ni", "2a", 0, 0, 0], ["Ni", "2b", 0, 0, 0.5], ["C", "8h", 0.1827, 0.1827, 0], ["N", "8h", 0.2981, 0.2981, 0], ["Br", "4e", 0, 0, 0.2734]], "relaxed_in": "r²SCAN", "starting_structure": "a calculated one from the Open Quantum Materials Database"}, "values": {"conductivity_W_per_m_K": null}, "ground_state": {"method": "r²SCAN", "program": "dft", "energy_above_hull_meV_per_atom": 161, "magnetic_order": "antiferromagnetic"}, "notes_on_the_results": {"notes": ["Those differ slightly, which adds to the error of any difference between the runs, and can by itself fail a check.", "The conductivity isn't settled, since the calculation gives its phonons a mean width of 11.2% of their frequencies, which is too wide for the method, whose limit is 8%. That width may be the method's error, since the crystal has stiff bonds, with phonons up to 2213 cm⁻¹, and where such bonds swing, as in a molecular ion, this method can overstate four-phonon scattering. Without four-phonon scattering, whose calculated rates are unsure once they are so high, the mean width would be 3.0%. The fitted force constants give no imaginary phonon.", "The solution itself came to 1.42 W/(m K), as a mean over directions. That and the figures below may be far off, and count as no values. In our tests, crystals that were too anharmonic mostly came out at 0.4 to 0.9 times their measured conductivities, but CuI at 4 times. The force constants were fitted to the forces in 38 randomly displaced supercells, with Born charges found by perturbation theory with PBEsol+U, on the crystal as relaxed in that, with a U of 6.2 eV on Ni.", "By direction, the solution came to 2.01 W/(m K) in the plane of a and b, and 0.23 along c.", "The forces are those of the antiferromagnetic state that was calculated, at 0 K. Its spins then have less symmetry than the crystal, so the fit averages the force constants over their domains, and misses the harmonic forces by 1.3%. Heat that the spins carry is left out, and so is their scattering of phonons. That scattering would lower the lattice's part, above all where the spins are disordered. In our test at 300 K, MnF₂, MnO and MnTe, and NiO and Fe₂O₃ with a U, came out at 0.7 to 1.4 times their measured conductivities, but Cr₂O₃ at 3.4 times.", "The heat capacity is 1.56 MJ/(m³ K). In displacements as large as classical thermal motion's, the cubic forces are 17% of the harmonic ones. The strongest bonds set that figure, which says little of a loosely held atom. Over all the modes, most of which carry little heat, the phonons' widths are on average 11.2% of their frequencies, and would be 3.0% without four-phonon scattering. Four-phonon collisions make 39% of the scattering of those that carry the heat.", "Half of the heat is carried by phonons below 132 cm⁻¹, and nine tenths below 215, in a spectrum that reaches 2213 and whose widest gap runs from 565 to 2177. Half is carried by free paths of over 3.4 nm, in modes that hold 6.8% of the heat capacity. Half is carried by phonons that are faster than 2.8 km/s, and half by those that live longer than 1.1 ps. These medians follow whichever modes still carry the heat, so more scattering can raise them. Those figures are of the mean over directions. In the worst one, half of the heat is carried by modes that hold 0.70% of the heat capacity, and the carriers' velocities have a median component that way of 0.99 km/s, and their lifetimes a median of 2.8 ps. In the best, those are 3.6%, 2.5 km/s and 1.1 ps.", "By frequency, 21% of the heat is carried below 50 cm⁻¹, and from there, in steps of 25 cm⁻¹, the shares are 10, 11, 4, 13, 16, 11, 6 and 6%, with 2% above 250. By branch, counted from the lowest at each wavevector, the first 6 carry 3, 3, 4, 3, 3 and 5%, and the other 36 together 79%.", "These are the 8 modes with the largest shares of the heat on this mesh of 490 wavevectors, each with its number of equivalent wavevectors, its frequency, speed and lifetime, and their joint share: branch 17 at q = (3/7, 1/7, 1/5), ×16, 157 cm⁻¹, 5.7 km/s, 1.1 ps, 1.6%; branch 16 at q = (2/7, 1/7, 3/5), ×16, 133 cm⁻¹, 5.1 km/s, 1.3 ps, 1.5%; branch 6 at q = (1/7, 0, 0), ×4, 32 cm⁻¹, 3.8 km/s, 5.0 ps, 1.4%; branch 16 at q = (2/7, 1/7, 2/5), ×16, 133 cm⁻¹, 5.2 km/s, 1.2 ps, 1.4%; branch 16 at q = (2/7, 1/7, 4/5), ×16, 134 cm⁻¹, 4.9 km/s, 1.3 ps, 1.4%; branch 16 at q = (2/7, 1/7, 1/5), ×16, 133 cm⁻¹, 5.2 km/s, 1.1 ps, 1.2%; branch 17 at q = (3/7, 1/7, 2/5), ×16, 157 cm⁻¹, 5.2 km/s, 1.0 ps, 1.2%; branch 17 at q = (4/7, 1/7, 1/5), ×16, 157 cm⁻¹, 5.5 km/s, 0.81 ps, 1.1%. The modes nearest Γ also stand for the longer waves that the mesh misses, so their shares, and those of the lowest frequencies, depend on the mesh. The four-phonon rates are sampled at random, so the lifetime and share of a mode that is scattered mostly that way can be far off.", "It would be 79% higher without four-phonon scattering, the same with one isotope of each element, and 3% lower by relaxation times, which treat every collision as resisting the flow. The rise without four-phonon scattering is more than those collisions' share suggests, partly since it rests on modes with little other scattering, which are sampled coarsely. Tunnelling between modes gives 21% of it, or 0.29 W/(m K), which is left out of the shares of the heat above. In grains of 100 nm, whose walls scatter every phonon, it is 1.37 W/(m K), or 96% as much. That includes 0.29 W/(m K) of tunnelling, which was calculated again with the walls' scattering added to the modes' widths. Of the heat in those grains, tunnelling aside, half is carried below 132 cm⁻¹ and nine tenths below 215, and the lowest three branches carry 9%. With tunnelling, the conductivity within such a grain is 1.95 W/(m K) along a, 1.95 along b and 0.22 along c. Tunnelling isn't calculated again for the mean values without four-phonon scattering and with one isotope of each element, but is held at 0.29 W/(m K).", "By the fitted force constants, the lowest optical mode at Γ is 22 cm⁻¹, moving the atoms mostly along c, with 100% of its kinetic energy on Cs; and the lowest mode of the waves that double the cell, at q = (1/2, 1/2, 0), is 17 cm⁻¹, moving the atoms mostly along c, with 100% of its kinetic energy on Cs. Under 40 cm⁻¹ the fit can be off by tens of cm⁻¹, and can hide a weak instability. A mode can be low because its atoms are heavy, so these shares needn't show which atom is held most loosely.", "At 300 K its phonons are strongly damped. Heat then also shifts their frequencies, which is left out, and can change the value by a third or more. The widths and the four-phonon share may be too high, and the conductivity too low, since the crystal has stiff bonds, with phonons up to 2213 cm⁻¹, and where such bonds swing, as in a molecular ion, this method can overstate four-phonon scattering.", "A separate calculation of its harmonic spectrum, by frozen waves, found no imaginary mode at its own wavevectors.", "The remaining notes are on the crystal's structure and ground state.", "Without a U, the gap in r²SCAN of a compound with moments on an open d shell can be several times too narrow."]}, "run_times": {"this_property": ["Drawing of randomly displaced supercells: 1 s on 4 vCPUs (AMD EPYC).", "r²SCAN single point, 42 runs (spin-polarised): from 30 s (84 atoms, 6 k-points) to 2.2 min (140 atoms, 2×2×2 k-mesh) on 16 vCPUs (AMD EPYC), summing to 45 min.", "PBEsol+U single point, 2 runs (28 atoms, 25 k-points, spin-polarised): 28 to 31 s each on 4 vCPUs (AMD EPYC).", "PBEsol+U single point (28 atoms, 64 k-points, spin-polarised): 28 s on 16 vCPUs (AMD EPYC).", "PBEsol+U search for the lowest filling of the orbitals (28 atoms, 4 k-points, spin-polarised, light settings): 40 s on 4 vCPUs (AMD EPYC).", "PBEsol+U single point, 2 runs (28 atoms, 25 k-points, spin-polarised): 92 to 98 s each on 4 vCPUs (AMD EPYC).", "PBEsol+U single point, 2 runs (28 atoms, 25 k-points, spin-polarised): 2.5 to 3.5 min each on 16 vCPUs (AMD EPYC).", "PBEsol+U relaxation (28 atoms, 25 k-points, spin-polarised, 5 steps): 23 s on 16 vCPUs (AMD EPYC).", "PBEsol+U single point with band energies, 3 runs (28 atoms, 64 k-points, spin-polarised): from 25 s (bands at 22 k-points) to 46 s (bands at 56 k-points) on 16 vCPUs (AMD EPYC), summing to 1.8 min.", "PBEsol+U DFPT permittivity and Born charges with their ground state (28 atoms, 30 k-points, further k-points of its own for the field's response, spin-polarised): 2.5 min on 16 vCPUs (AMD EPYC).", "phono3py and FourPhonon, phonon Boltzmann transport with three-phonon scattering and randomly sampled four-phonon processes, after a fit of force constants to given forces (14 atoms, 490 three-phonon q-points): 3.3 min on 16 vCPUs (AMD EPYC).", "Together these used 16 vCPU-hours."]}}